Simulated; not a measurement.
{"formula": "MgCrB4", "space_group": "P6/mmm", "property": "optical response and colour of a metal", "method": {"name": "r²SCAN", "program": "dft", "known_error": "In our tests on 21 metals, its reflectance near 633 nm missed the measured one by 4 percentage points in the median, but by 19 to 28 in copper, TiN and AuAl₂, and in an earlier test by 38 in VN."}, "notes": ["The spectrum is that of independent particles, without local fields or spin–orbit coupling. The free electrons' damping isn't calculated, but taken as 0.1 eV. The transitions between bands are smeared by 0.1 eV, and their lifetimes, which would smooth peaks and dips, are left out.", "A reflectance is a flat surface's at normal incidence, and the colour is that of its mirror reflection in daylight. They and ε are means over polarisations. The film is free-standing and has that mean ε, and the sunlight is AM1.5G. The sphere is far smaller than the wavelength, and a value for a range is a mean over photon energy. The dip is the lowest clear local minimum from 390 to 750 nm, and its place is only rough.", "These are the figures of the magnetic order that is given, and can change much with that order. The plasma energy and colour can be far off if the moments are false. Its magnetic order, with its orbitals, has less symmetry than the structure, and so adds to any difference between polarisations. Domains, or warmth, would average that part out.", "The lowest plasmon is taken as the first energy at which ε₁ rises through zero with an ε₂ under 2, or under 5 if that zero is sharp.", "The remaining notes are on the crystal's structure and ground state.", "r²SCAN puts the magnetic metals Cr, Fe and Co too low in energy beside many of their compounds, so one that has been made can seem unstable, most of all where that element is among its competing phases.", "r²SCAN can give a metal moments that are too large, or that the real one lacks, and can choose the wrong order."], "caution": "The crystal's structure or ground state is in some doubt; see the notes after the results.", "structure": {"cell": {"a": 3.007, "c": 6.688}, "sites": [["Mg", "1a", 0, 0, 0], ["Cr", "1b", 0, 0, 0.5], ["B", "4h", "1/3", "2/3", 0.2686]], "relaxed_in": "r²SCAN", "starting_structure": "a calculated one from the Open Quantum Materials Database"}, "values": {"unscreened_plasma_energy_of_free_electrons_eV": 3.34, "polarisation_of_plasmon_and_onset": "across c", "lowest_plasmon_eV": null, "interband_onset_eV": null, "reflectance_percent": {"450 nm": 45, "550 nm": 42, "633 nm": 47, "650 nm": 48}, "permittivity_at_633_nm": {"ε1": 3.3, "ε2": 15}, "dip_in_reflectance": {"wavelength_nm": 540, "reflectance_percent": 42}, "interband_ε2": {"0.5 eV": 16, "0.75 eV": 15, "1 eV": 18, "1.25 eV": 22, "1.5 eV": 21, "2 eV": 14, "3 eV": 12, "5 eV": 7.1}, "colour_CIELAB": {"L*": 72, "a*": 4, "b*": -2, "C*": 4}, "sunlight_absorbed_by_an_opaque_piece_percent": 51, "daylight_through_a_10_nm_film_percent": 32, "width_of_hyperbolic_range_eV": null, "absorption_of_a_small_sphere_in_water_um2_per_um3": {"400 to 700 nm": 14, "700 to 1350 nm": 5.2}, "mean_interband_ε2_from_800_to_2500_nm": 18}, "ground_state": {"method": "r²SCAN", "program": "dft", "energy_above_hull_meV_per_atom": 16, "magnetic_order": "antiferromagnetic"}, "notes_on_the_results": {"notes": ["The free electrons' plasma energy is 3.34 eV (4.0 across c and 1.2 along c). The plasmon is given for light polarised across c, where the crystal conducts best. That polarisation's ε₁ first rises through zero at 0.84 eV, but with an ε₂ of 16 that is too damped to count as a plasmon. That polarisation has no plasmon up to 22 eV.", "Up to 8 eV, the mean ε₂ of the transitions between bands has local peaks of 23 at 1.4 eV and 8.6 at 6.1 eV. For light polarised across c, the ε₂ of the transitions between bands is already over 1 at 0.3 eV, the lowest energy that is looked at, so no onset is given.", "At 633 nm, depending on the polarisation, it reflects 49% across c and 42% along c, a contrast of 8 points by the unrounded values.", "The absorption of a small sphere of it in water has no strong, clear peak between 0.5 and 5 eV, but rises to 59 μm² per μm³ by 5 eV. The sphere's plasmon needs ε₁ near −3.5 and a small ε₂.", "From 0.37 eV to 0.81 eV the crystal is hyperbolic: ε₁ is negative for one polarisation and positive for another, and in both larger in size than ε₂. The loss matters least at 0.52 eV, where ε is −45 + 27i across c and 22 + 14i along c. Its lower end is set by the positive ε₁, and just beyond it ε is 16 + 16i along c. Its upper end is set by the negative ε₁, and just beyond it ε is −11 + 11i across c.", "The order of its spins splits polarisations that the structure makes alike, so its contrast between polarisations and any hyperbolic range may owe something to that order, and aren't given as values.", "The remaining notes are on the crystal's structure and ground state.", "The crystal lies 16 meV per atom above another structure of this formula, one from OQMD in space group Pbam.", "In its magnetic order, a distortion strains the crystal by up to 0.6%, which is averaged out in the structure that is given."]}, "run_times": {"this_property": ["r²SCAN single point with independent-particle optics (12 atoms, 960 k-points, 48 empty bands, spin-polarised): 5.2 min on 16 vCPUs (AMD EPYC)."]}}